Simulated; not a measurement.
{"formula": "AgSnF5", "space_group": "C2/c", "property": "electric field gradients and quadrupole couplings", "method": {"name": "r²SCAN", "program": "dft", "known_error": "In our tests on 74 crystals, 83 quadrupole couplings of various elements lay typically 10% from the measured ones, and within 25% four times in five, though small ones can be far off."}, "notes": ["The gradients are for atoms at rest. Vzz is the tensor's principal value of largest size. A site's number counts its element's sites in the structure's order.", "Spin–orbit coupling is left out, which can move the gradients at and beside Sn. In our tests it moved some heavy elements' by next to nothing, and Bi's in Bi₂Se₃ by over half.", "The remaining notes are on the crystal's structure and ground state.", "r²SCAN puts Cu's and Ag's filled d levels too high, so such a compound's gap is typically 1 to 2 eV too narrow, and can close."], "caution": "The crystal's structure or ground state is in some doubt; see the notes after the results.", "structure": {"cell": {"a": 9.196, "b": 6.722, "c": 8.168, "beta": 113.82}, "sites": [["Ag", "4e", 0, 0.5148, 0.25], ["Sn", "4a", 0, 0, 0], ["F", "4e", 0, 0.9694, 0.25], ["F", "8f", 0.0455, 0.2842, 0.503], ["F", "8f", 0.2248, 0.0607, 0.1089]], "relaxed_in": "r²SCAN", "starting_structure": "a calculated one from the Open Quantum Materials Database"}, "values": {"sites": {"Ag": {"Vzz_1e21_V_per_m2": 5.31, "asymmetry": 0.67, "Vzz_axis": "along b"}, "Sn": {"Vzz_1e21_V_per_m2": 19.4, "asymmetry": 0.16}, "F1": {"Vzz_1e21_V_per_m2": 15.0, "asymmetry": 0.13}, "F2": {"Vzz_1e21_V_per_m2": 12.0, "asymmetry": 0.42}, "F3": {"Vzz_1e21_V_per_m2": 15.1, "asymmetry": 0.02}}}, "ground_state": {"method": "r²SCAN", "program": "dft", "energy_above_hull_meV_per_atom": 2, "magnetic_order": "none"}, "notes_on_the_results": {"notes": ["By Löwdin's projections, Ag's d orbitals hold 9.96 electrons, and dxy + dx²−y² − (dxz + dyz)/2 − dz² is −0.01, with z along the axis of Vzz. These counts move charge from anions to cations, so they compare only between sites with like neighbours, and to about 0.03 electron. A positive imbalance makes Vzz more positive, but uneven p orbitals, which aren't counted, often outweigh it.", "The remaining notes are on the crystal's structure and ground state.", "The crystal's relaxation moved far from the starting structure."]}, "run_times": {"this_property": ["r²SCAN single point with electric field gradients (14 atoms, 180 k-points): 21 s on 4 vCPUs (AMD EPYC).", "r²SCAN single point (14 atoms, 180 k-points): 33 s on 4 vCPUs (AMD EPYC).", "Together these used 3.6 vCPU-minutes."]}}